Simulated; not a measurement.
{"formula": "Dy2Pt7In16", "space_group": "Cmmm", "property": "plasma frequency and Fermi velocity", "method": {"name": "r²SCAN", "program": "Our DFT code and BoltzTraP2 26.3.1", "known_error": "In our tests on 28 metals, its plasma frequencies missed the measured ones by 13% in the median and were mostly too high, most of all in the magnets Fe and FeSn, at 1.7 and 2.6 times the measured."}, "notes": ["BoltzTraP2 interpolated the bands from 3188 irreducible k-points. The sums over the Fermi surface are at 300 K, without spin–orbit coupling. The plasma frequency is Drude's, unscreened. All electrons are taken to have one mean free path λ, which isn't calculated. Correlations that make electrons heavier are left out.", "The remaining notes are on the crystal's structure and ground state.", "Dy is calculated as trivalent, with its 4f electrons held in the core, so their moment and levels are left out. Its PAW file is pslibrary's, regenerated with an added f projector that was set by agreement with VASP.", "The ground state's values with spin–orbit coupling are our DFT code's without it, plus the changes that VASP finds in r²SCAN, since our DFT code can't add it with our PAW files that hold 4f electrons in the core."], "values": {"plasma_frequency_eV": 3.99, "rms_fermi_velocity_1e5_m_per_s": 5.84, "resistivity_times_mean_free_path_1e-16_ohm_m2": 19.8, "lowest_plasma_frequency_eV": 2.66, "highest_plasma_frequency_eV": 5.58, "resistivity_times_mean_free_path_along_best_axis_1e-16_ohm_m2": 11.0, "resistivity_times_mean_free_path_along_worst_axis_1e-16_ohm_m2": 36.2}, "structure": {"cell": {"a": 12.195, "b": 20.173, "c": 4.41}, "sites": [["Dy", "4g", 0.33, 0, 0], ["Pt", "2a", 0, 0, 0], ["Pt", "4i", 0, 0.2245, 0], ["Pt", "8q", 0.2242, 0.3916, 0.5], ["In", "4h", 0.1322, 0, 0.5], ["In", "4j", 0, 0.4273, 0.5], ["In", "8p", 0.1237, 0.3376, 0], ["In", "8p", 0.13, 0.1129, 0], ["In", "8q", 0.1357, 0.2226, 0.5]], "relaxed_in": "r²SCAN", "starting_structure": "a measured one from the Crystallography Open Database"}, "ground_state": {"method": "r²SCAN", "program": "our DFT code", "energy_above_hull_meV_per_atom": 8, "magnetic_order_without_4f_moments": "none"}, "notes_on_the_results": {"notes": ["The plasma frequency is 5.58 eV along c, 3.11 along a and 2.66 along b, with a root mean square of 3.99. On their own k-mesh, these sums have 0.39 states per eV and atom at the Fermi level.", "The resistivity times λ is 11.0 × 10⁻¹⁶ Ω m² along c, 30.4 along a and 36.2 along b, with a harmonic mean of 19.8."]}, "run_times": {"this_property": ["Our DFT code, r²SCAN single point with band energies, 16 runs (25 atoms, 80 k-points): from 21 s (bands at 33 k-points) to 3.4 min (bands at 320 k-points) on 16 vCPUs, summing to 29 min.", "BoltzTraP2, band interpolation and Boltzmann transport, 5 runs (25 atoms, 12 bands): from 4 s (33 irreducible k-points) to 11 s (1,200 irreducible k-points) on 4 vCPUs (AMD EPYC), summing to 28 s.", "BoltzTraP2, band interpolation and Boltzmann transport (25 atoms, 12 bands, 3,188 irreducible k-points): 44 s on 32 vCPUs (AMD EPYC).", "Together these used 8.3 vCPU-hours."]}}